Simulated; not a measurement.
{"formula": "FeV3(PO4)6", "space_group": "R3", "property": "effective masses", "method": {"name": "r²SCAN+U without spin–orbit coupling or phonons, as the bare bands' conductivity masses, averaged over each edge's carriers at 300 K", "program": "The DFT code and BoltzTraP2 26.3.1"}, "notes": ["A carrier's mass is the harmonic mean over directions.", "The distance to the next band is the least at one k-point, among the states within 0.1 eV of the edge.", "A density-of-states mass is that of one band with both spins which would hold as many carriers.", "The moments are held in their order, which a real crystal may have lost at 300 K. Another order, even of nearly the same energy, can halve or double a heavy mass.", "These masses can depend strongly on the U, and with the same U two codes differed by a quarter in one of our tests. Real carriers in such a crystal may hop as small polarons, which are left out.", "Coordinates of k are in the reciprocal axes of the conventional cell.", "The remaining notes are on the crystal's structure and ground state.", "In our tests on oxides, the gap in r²SCAN with a U missed measured ones by 0.5 eV on average, and was about as often too wide as too narrow.", "r²SCAN+U can choose the wrong magnetic order, or give one to a crystal that really has none."], "caution": "Some of these results are doubtful; see the notes after them.", "structure": {"cell": {"a": 8.319, "c": 21.495}, "sites": [["Fe", "3a", 0, 0, 0.0007], ["V", "3a", 0, 0, 0.2222], ["V", "3a", 0, 0, 0.4995], ["V", "3a", 0, 0, 0.7186], ["P", "9b", 0.0499, 0.3868, 0.7762], ["P", "9b", 0.0594, 0.6726, 0.2771], ["O", "9b", -0.0186, 0.8115, 0.5503], ["O", "9b", 0.0638, 0.209, 0.7649], ["O", "9b", 0.07, 0.2199, 0.0554], ["O", "9b", 0.0043, 0.8246, 0.2707], ["O", "9b", 0.1419, 0.4927, 0.1194], ["O", "9b", 0.1828, 0.7419, 0.6169], ["O", "9b", 0.1561, 0.4745, 0.8365], ["O", "9b", 0.1937, 0.7334, 0.3327]], "relaxed_in": "r²SCAN+U (U = 2.5 eV on Fe and 1 eV on V)", "starting_structure": "a calculated one from the Materials Project"}, "values": {"electron_mass_mₑ": 9.0, "electron_masses_by_direction_mₑ": {"in the ab plane": 8.8, "along c": 9.5}, "electron_density_of_states_mass_mₑ": 9.5, "effective_density_of_conduction_states_at_300_K_per_cm3": 7.3e+20, "conduction_bottom_at": "zone-boundary point k = (0, 0, 1.5)", "distance_to_the_next_conduction_band_of_its_spin_eV": 0.0, "distance_to_the_conduction_bottom_of_the_other_spin_eV": 0.03, "hole_mass_mₑ": 8.2, "hole_masses_by_direction_mₑ": {"in the ab plane": 25, "along c": 3.5}, "hole_density_of_states_mass_mₑ": 7.7, "effective_density_of_valence_states_at_300_K_per_cm3": 5.3e+20, "valence_top_at": "near k = (0, 0, 0.72)", "distance_to_the_next_valence_band_of_its_spin_eV": 0.0, "distance_to_the_valence_top_of_the_other_spin_eV": 0.1}, "ground_state": {"method": "r²SCAN+U", "program": "dft", "energy_above_hull_meV_per_atom": 38, "magnetic_order": "ferromagnetic", "kind_of_order_is_decided_in_this_method": false}, "notes_on_the_results": {"notes": ["The remaining notes are on the crystal's structure and ground state.", "The magnetic order is undecided, since the lowest states are too close to rank with confidence. The spins lie 8.3 Å or more apart and hardly couple, so they would be paramagnetic at all but the lowest temperatures.", "The gap depends on the order: in r²SCAN+U and on the same k-points, another state, with opposed spins and no net moment, has a gap that is 0.06 eV wider."], "on_the_method": {"known_error": "We have no test on magnets or on bands as narrow as its electrons' and holes', whose masses depend strongly on the functional and the U, and whose real carriers often hop as small polarons."}}, "run_times": {"this_property": ["r²SCAN+U single point with band energies, 7 runs (34 atoms, 98 k-points, spin-polarised): from 30 s (bands at 1 k-point) to 4.4 min (bands at 320 k-points) on 16 vCPUs (AMD EPYC), summing to 17 min.", "BoltzTraP2, band interpolation and Boltzmann transport (34 atoms, 24 bands, 452 irreducible k-points): 36 s on 4 vCPUs (AMD EPYC).", "Together these used 4.7 vCPU-hours."]}}